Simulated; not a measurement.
{"formula": "InGaO3", "space_group": "P6_3/mmc", "property": "phonon spectrum", "method": {"name": "harmonic phonons by finite displacements in r²SCAN", "program": "The DFT code for the forces and phonopy 4.13 for the interpolation, with our own scripts for the force constants and sums", "known_error": "In our tests of r²SCAN on insulators without moments, the highest optical frequency at Γ, without any longitudinal shift, was typically 1.3% from the measured one (91 crystals) and the entropy at 298 K 1.2% (62), with nine in ten within about 6 and 4%, but one soft polar mode was 30% too low."}, "notes": ["The force constants are from frozen waves at 8 distinct wavevectors, on a superlattice that is at least 11 Å across.", "The LO–TO splitting is from Born charges and ε∞ found by perturbation theory with r²SCAN.", "The sums over the modes are given whether or not the crystal survives to each temperature, and leave out anharmonicity and thermal expansion.", "An instability between the calculated wavevectors could be missed, as could a weak one to a uniform strain.", "The Debye temperature is that of a Debye spectrum with the same mean frequency, and can lie far from the usual one, which rests on the sound waves.", "The dispersion's lines are in the reciprocal axes of the conventional cell, and run from Γ up to the wave that doubles the primitive cell. A point with * is interpolated, which is least sure for the lowest branches, and can make a real mode imaginary. At ζ = 0 the longitudinal modes have their shift for that direction.", "The remaining notes are on the crystal's structure and ground state.", "The gap of an oxide of Zn, Cd, In or tetravalent Sn in r²SCAN is often half the real one."], "structure": {"cell": {"a": 3.321, "c": 12.045}, "sites": [["In", "2a", 0, 0, 0], ["Ga", "2c", "1/3", "2/3", 0.25], ["O", "2b", 0, 0, 0.25], ["O", "4f", "1/3", "2/3", 0.0875]], "relaxed_in": "r²SCAN", "starting_structure": "a measured one from the Crystallography Open Database"}, "values": {"has_imaginary_modes": false, "highest_frequency_cm-1": 677, "optical_frequencies_at_gamma_cm-1": [87, 87, 108, 108, 136, 136, 156, 183, 203, 320, 378, 378, 380, 380, 381, 381, 383, 383, 440, 546, 546, 547, 547, 551, 641, 643, 674], "frequencies_at_zone_boundary_cm-1": {"A": [52, 52, 52, 52, 90, 90, 127, 127, 127, 127, 225, 225, 379, 379, 379, 379, 382, 382, 382, 382, 440, 440, 547, 547, 547, 547, 642, 642, 671, 671], "M": [76, 104, 125, 141, 153, 173, 178, 209, 260, 266, 271, 309, 321, 322, 342, 361, 389, 417, 430, 439, 459, 494, 519, 537, 560, 561, 563, 582, 659, 660], "L": [90, 90, 130, 130, 169, 169, 189, 189, 256, 256, 297, 297, 321, 321, 350, 350, 410, 410, 429, 429, 477, 477, 527, 527, 561, 561, 574, 574, 660, 660]}, "dispersion_cm-1": {"(ζ, 0, 0)": {"ζ = 0": [0, 0, 0, 87, 87, 108, 108, 136, 136, 156, 183, 203, 320, 378, 378, 380, 380, 381, 383, 383, 440, 485, 546, 546, 547, 551, 641, 643, 656, 674], "ζ = 1/4*": [81, 88, 119, 121, 129, 139, 159, 177, 199, 231, 237, 237, 281, 311, 357, 364, 385, 408, 419, 420, 463, 492, 508, 549, 552, 557, 583, 627, 672, 676], "ζ = 1/2": [76, 104, 125, 141, 153, 173, 178, 209, 260, 266, 271, 309, 321, 322, 342, 361, 389, 417, 430, 439, 459, 494, 519, 537, 560, 561, 563, 582, 659, 660]}, "(ζ, ζ, 0)": {"ζ = 0": [0, 0, 0, 87, 87, 108, 108, 136, 136, 156, 183, 203, 320, 378, 378, 380, 380, 381, 383, 383, 440, 485, 546, 546, 547, 551, 641, 643, 656, 674], "ζ = 1/3": [54, 98, 172, 172, 208, 208, 228, 228, 257, 257, 262, 282, 299, 303, 352, 352, 415, 415, 437, 461, 464, 464, 509, 520, 561, 561, 600, 600, 649, 649], "ζ = 1/2": [76, 104, 125, 141, 153, 173, 178, 209, 260, 266, 271, 309, 321, 322, 342, 361, 389, 417, 430, 439, 459, 494, 519, 537, 560, 561, 563, 582, 659, 660]}, "(0, 0, ζ)": {"ζ = 0": [0, 0, 0, 87, 87, 108, 108, 136, 136, 156, 183, 243, 378, 378, 380, 380, 381, 381, 383, 383, 440, 440, 546, 546, 547, 547, 641, 643, 667, 674], "ζ = 1/4*": [27, 27, 46, 74, 74, 116, 116, 130, 134, 134, 203, 239, 378, 378, 379, 379, 381, 381, 382, 382, 440, 440, 547, 547, 547, 547, 641, 643, 668, 673], "ζ = 1/2": [52, 52, 52, 52, 90, 90, 127, 127, 127, 127, 225, 225, 379, 379, 379, 379, 382, 382, 382, 382, 440, 440, 547, 547, 547, 547, 642, 642, 671, 671]}}, "density_of_states": {"bin_width_cm-1": 40, "percent_of_modes": [0, 2, 7, 8, 8, 6, 7, 8, 2, 9, 8, 4, 7, 8, 7, 2, 7]}, "mean_frequency_cm-1": 357, "mean_frequency_by_element_cm-1": {"In": 172, "Ga": 244, "O": 457}, "debye_temperature_of_the_mean_frequency_K": 686, "widest_gap_cm-1": 0, "zero_point_energy_meV_per_atom": 66.5, "vibrational_free_energy_meV_per_atom": {"50 K": 66, "100 K": 65, "200 K": 57, "298 K": 41, "600 K": -43, "1000 K": -209}, "vibrational_entropy_J_per_K_mol_atoms": {"50 K": 1.0, "100 K": 4.2, "200 K": 11.8, "298 K": 18.6, "600 K": 33.7, "1000 K": 45.8}, "isochoric_heat_capacity_J_per_K_mol_atoms": {"50 K": 2.5, "100 K": 7.2, "200 K": 14.9, "298 K": 19.1, "600 K": 23.2, "1000 K": 24.3}, "isochoric_specific_heat_at_298_K_J_per_g_K": 0.411, "mean_on_site_force_constant_N_per_m": {"In": 262, "Ga": 299, "O": 215}, "rms_displacement_along_one_axis_at_298_K_Å": {"In": 0.067, "Ga": 0.06, "O": 0.072}, "rms_displacement_along_one_axis_at_0_K_Å": {"In": 0.033, "Ga": 0.035, "O": 0.052}, "rms_displacement_by_axis_at_298_K_Å": {"In": {"c": 0.084, "perpendicular to c": 0.057}, "Ga": {"c": 0.06, "perpendicular to c": 0.059}, "O": {"c": 0.074, "perpendicular to c": 0.071}}}, "ground_state": {"method": "r²SCAN", "program": "dft", "energy_above_hull_meV_per_atom": 0, "magnetic_order": "none"}, "notes_on_the_results": {"notes": ["The optical frequencies at Γ are without the shift of the longitudinal modes, which takes none above the highest.", "The zone's boundary is listed only where a wave doubles the cell. The softest mode there has 54% of its kinetic energy on In, 27% on Ga and 19% on O, and moves the atoms mostly perpendicular to c.", "The spectrum has no gap wider than 6 cm⁻¹."]}, "run_times": {"this_property": ["r²SCAN single point (10 atoms, 432 k-points): 9 s on 4 vCPUs (AMD EPYC).", "r²SCAN single point, 37 runs: from 8 s (10 atoms, 432 k-points) to 78 s (60 atoms, 72 k-points) on 16 vCPUs (AMD EPYC), summing to 20 min.", "r²SCAN DFPT permittivity and Born charges with their ground state (10 atoms, 192 k-points, 192-point k-mesh for the density and further k-points of its own for the field's response): 15 s on 16 vCPUs (AMD EPYC).", "phonopy, phonon spectrum and thermal properties from given force constants (10 atoms): 2 s on 4 vCPUs (AMD EPYC).", "phonopy, phonon density of states from given force constants (10 atoms): 2 s on 4 vCPUs (AMD EPYC).", "phonopy, phonon dispersion from given force constants (10 atoms): 2 s on 4 vCPUs (AMD EPYC).", "Together these used 5.4 vCPU-hours."]}}